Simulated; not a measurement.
{"formula": "Rb2Al2Sb2O7", "space_group": "P-3m1", "property": "orbital make-up of the electronic states", "method": {"name": "r²SCAN, with Löwdin's projections of the states", "program": "our DFT code", "known_error": "In our tests on 61 crystals, our DFT code and VASP agreed within 0.05 eV on a centre and 1 point on a share nine times in ten, but another choice of orbitals often changes a share by 10 to 60% of itself, and typically moves a centre by 0.1 eV, or by 0.3 for an early metal's d and 0.7 for a metal's p."}, "notes": ["Our DFT code projects the states on free atoms' orbitals, made orthogonal by Löwdin's method, and our own script averages over energy, so counts and shares are approximate.", "A shell's centre is the mean energy of the middle 80% of its filled states, over all its element's atoms, and its marks are the means around their 10% and 90% points. Its count includes its share of the bonds, so a formally empty shell has one too.", "What a shell has below the lowest energy that is counted, as in the 2s bands of N, O and F, is left out, so its count can be short.", "Energies are from the valence-band top, and states are counted down to −12 eV, or −17 for Rb 4p and Sb 5s. A shell may have gaps between its marks, so its centre is a mean and needn't be a level. Weight in a distant band can pull a mark far out, and the centre too.", "The shares of the highest filled and the lowest empty state are means over any states that are degenerate with them. Those within 0.3 eV can differ, since a flatter band nearby can outweigh that state.", "The rest of the states lies in shells that aren't named, such as most elements' outer s, or in no orbital, as between the atoms. Most metals' empty p shells aren't projected on, so their neighbours' counts and shares take in part of that weight.", "These states are calculated without spin–orbit coupling, which would split Rb 4p and Sb 5p.", "The remaining notes are on the crystal's structure and ground state.", "The gap in r²SCAN is typically 20 to 30% too narrow, by our tests."], "values": {"filled_shells": {"Rb 4p": {"electrons_per_atom": 6.0, "centre_eV": -8.94, "lower_mark_eV": -9.2, "upper_mark_eV": -8.7}, "Al 3p": {"electrons_per_atom": 0.7, "centre_eV": -2.99, "lower_mark_eV": -5.4, "upper_mark_eV": -1.3}, "Sb 5s": {"electrons_per_atom": 1.4, "centre_eV": -5.6, "lower_mark_eV": -7.8, "upper_mark_eV": -0.1}, "Sb 5p": {"electrons_per_atom": 1.7, "centre_eV": -2.75, "lower_mark_eV": -4.3, "upper_mark_eV": -0.1}, "O 2p": {"electrons_per_atom": 5.2, "centre_eV": -2.05, "lower_mark_eV": -4.9, "upper_mark_eV": -0.4}}, "shares_within_0.3_eV_of_the_valence_band_top_percent": {"O 2p": 56, "Sb 5p": 20, "Sb 5s": 18, "Al 3p": 1, "the rest": 5}, "shares_within_0.3_eV_of_the_conduction_band_bottom_percent": {"Sb 5p": 60, "O 2p": 19, "Al 3p": 1, "the rest": 19}, "shares_of_the_highest_filled_state_percent": {"O 2p": 53, "Sb 5s": 23, "Sb 5p": 19, "Al 3p": 2, "the rest": 3}, "shares_of_the_lowest_empty_state_percent": {"Sb 5p": 62, "O 2p": 17, "the rest": 21}}, "structure": {"cell": {"a": 5.686, "c": 8.399}, "sites": [["Rb", "2d", "1/3", "2/3", 0.4071], ["Al", "2c", 0, 0, 0.2037], ["Sb", "2d", "1/3", "2/3", 0.848], ["O", "1a", 0, 0, 0], ["O", "6i", 0.1679, 0.8321, 0.7202]], "relaxed_in": "r²SCAN", "starting_structure": "a calculated one from the Materials Project"}, "ground_state": {"method": "r²SCAN", "program": "our DFT code", "energy_above_hull_meV_per_atom": 0, "magnetic_order": "none"}, "notes_on_the_results": {"notes": ["The highest energy at which Rb 4p holds most of the states is −8.58 eV, and the next band begins 0.50 eV above that."]}, "run_times": {"this_property": ["Our DFT code, r²SCAN single point with density of states (13 atoms, 75 k-points, 847-point k-mesh for the density of states): 12 s on 16 vCPUs (AMD EPYC)."]}}